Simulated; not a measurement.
{"formula": "YAlO3", "space_group": "Imma", "property": "large polarons", "method": {"name": "r²SCAN, by Fröhlich's model and Feynman's solution of it, from the band masses, the Born charges and the vibrations at Γ", "program": "dft", "known_error": "In our tests on six simple semiconductors and halides, the electrons' coupling lay within 20% of the value that follows from measurements in five (listed by Devreese, arXiv:cond-mat/0004497) and was half of it in CuCl (whose measured phonon we took from memory), and holes, edges of d or f bands and compounds of Pb, Bi or Po weren't tested."}, "notes": ["Masses are in electron masses, at the polar phonons' energy from each band edge, and α is the Fröhlich coupling. The model leaves out short-range forces, which can trap a carrier whatever its α.", "Here k is in the reciprocal vectors of the cell that is given.", "The remaining notes are on the crystal's structure and ground state.", "The gap in r²SCAN is typically 20 to 30% too narrow, by our tests."], "caution": "The crystal's structure or ground state is in some doubt; see the notes after the results.", "values": {"electron_frohlich_coupling": 2.57, "electron_polaron_binding_meV": 197, "electron_polaron_mass_m_e": 1.4, "hole_frohlich_coupling": null, "hole_polaron_binding_meV": null, "hole_polaron_mass_m_e": null, "mean_longitudinal_polar_phonon_meV": 74}, "structure": {"cell": {"a": 5.203, "b": 7.416, "c": 5.243}, "sites": [["Y", "4e", 0, 0.25, 0.487], ["Al", "4a", 0, 0, 0], ["O", "4e", 0, 0.25, 0.9121], ["O", "8g", 0.25, 0.0483, 0.25]], "relaxed_in": "r²SCAN", "starting_structure": "a guess, made by putting other elements into another crystal's structure, and relaxing or resizing it with learned potentials"}, "ground_state": {"method": "r²SCAN", "program": "dft", "energy_above_hull_meV_per_atom": 25, "magnetic_order": "none"}, "notes_on_the_results": {"notes": ["ε∞ is 3.93 and ε₀ is 22.3, and 1/ε∞ − 1/ε₀, as a mean over directions, is 0.207. The longitudinal polar modes that screen most lie between 36 and 98 meV.", "Electrons, at Γ: the conductivity mass is 0.79, and α uses ⟨√m⟩² = 0.81. Summed over the polar modes, α is 2.57, and with a mean phonon of 74 meV the length √(ħ/2mω) is 8.0 Å. The polaron is bound by 197 meV, and its mass is 1.4.", "Holes, at Γ: the conductivity mass is 1.3, and α uses ⟨√m⟩² = 1.6. Summed over the polar modes, α is 3.53, and with a mean phonon of 75 meV the length √(ħ/2mω) is 5.7 Å. The polaron is bound by 278 meV, and its mass is 5.2. With the band's anisotropy, the coupling is taken to add to the polaron's mass as α = 5.12 would in a round band. By direction and band, the masses run from about 0.48 to 4.4 or more, so one mass stands for them only roughly. So heavy a carrier, with so short a length, may really be a small polaron, which this model doesn't describe. None of these numbers for the holes counts as a value, since in r²SCAN another valley at the zone-boundary point k = (0, 1, 0), or a flat stretch of the band, lies within 0.05 eV of their edge, and the model leaves that out.", "The remaining notes are on the crystal's structure and ground state.", "The crystal lies 25 meV per atom above another structure of this formula, one from the Materials Project in space group Pnma."]}, "run_times": {"this_property": ["r²SCAN DFPT Γ-point phonons, permittivity and Born charges with their ground state (10 atoms, 108 k-points, further k-points of its own for the field's response): 14 s on 16 vCPUs (AMD EPYC).", "r²SCAN single point with band energies, 4 runs (10 atoms, 108 k-points): from 6 s (bands at 56 k-points) to 6 s (bands at 9 k-points) on 4 vCPUs (AMD EPYC), summing to 24 s.", "Together these used 5.3 vCPU-minutes."]}}